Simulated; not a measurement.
{"formula": "Ni5Pt3", "space_group": "Cmmm", "property": "magnetic moments under pressure", "method": {"name": "r²SCAN, from cells of slightly less and more volume with the shape and atoms relaxed, at 0 K", "program": "dft", "known_error": "In our tests of r²SCAN on three strongly magnetic metals, the net moment's fall with pressure was within 12% of the measured one in two of them, but three times too small in YFe₂, and in 29 crystals whose d ln m/d ln V was 1 or more, another meta-GGA found no magnetic order in half, and typically differed by a factor of two in the rest."}, "notes": ["The values leave out spin–orbit coupling.", "The remaining notes are on the crystal's structure and ground state.", "r²SCAN can give a metal moments that are too large, or that the real one lacks, and can choose the wrong order."], "caution": "Some of these results are doubtful; see the notes after them.", "values": {"log_moment_slope_with_log_volume": 1.0, "hydrostatic_bulk_modulus_GPa": 226}, "structure": {"cell": {"a": 7.197, "b": 7.467, "c": 3.736}, "sites": [["Ni", "2a", 0, 0, 0], ["Ni", "4e", 0.25, 0.25, 0], ["Ni", "4h", 0.2504, 0, 0.5], ["Pt", "2b", 0.5, 0, 0], ["Pt", "4j", 0, 0.2387, 0.5]], "relaxed_in": "r²SCAN", "starting_structure": "a calculated one from the Alexandria database"}, "ground_state": {"method": "r²SCAN", "program": "dft", "energy_above_hull_meV_per_atom": 13, "magnetic_order": "ferromagnetic"}, "notes_on_the_results": {"notes": ["With 2% less and more volume (steps of 0.02 in ln V), and the shape and atoms relaxed, in the same magnetic order, the pressure changes by +4.75 and −4.27 GPa, which is a bulk modulus of 226 GPa. Each 1% of volume changes a by 0.35%, b by 0.32% and c by 0.33%.", "The integral of the spin density's size, which is 0.80 μB per atom, changes by −1.95% when squeezed and by +2.03% when stretched, so d ln m/d ln V is 1.00. The net moment changes by −0.098 and +0.106 μB per formula unit.", "Its elastic constants didn't settle whether the structure is mechanically stable, and these results are for it with its symmetry kept."]}, "run_times": {"this_property": ["r²SCAN relaxation in a fixed cell, 6 runs (8 atoms, 900 k-points, spin-polarised): from 26 s (2 steps) to 36 s (4 steps) on 16 vCPUs (AMD EPYC), summing to 3.3 min."]}}